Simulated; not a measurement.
{"formula": "Ag2ZnGeTe4", "space_group": "I-4", "property": "orbital make-up of the electronic states", "method": {"name": "r²SCAN+rVV10, with Löwdin's projections of the states", "program": "our DFT code", "known_error": "In our tests on 61 crystals, our DFT code and VASP agreed within 0.05 eV on a centre and 1 point on a share nine times in ten, but another choice of orbitals often changes a share by 10 to 60% of itself, and typically moves a centre by 0.1 eV, or by 0.3 for an early metal's d and 0.7 for a metal's p."}, "notes": ["Our DFT code projects the states on free atoms' orbitals, made orthogonal by Löwdin's method, and our own script averages over energy, so counts and shares are approximate.", "A shell's centre is the mean energy of the middle 80% of its filled states, over all its element's atoms, and its marks are the means around their 10% and 90% points. Its count includes its share of the bonds, so a formally empty shell has one too.", "In our tests against measurement (in arXiv:1505.05245 and arXiv:2007.11150), r²SCAN put the d states of Zn and Cd 1.6 to 3.2 eV too high.", "Energies are from the valence-band top, and states are counted down to −12 eV, or −17 for Zn 3d, Ge 4s, Ge 4p, Te 5s and Te 5p. A shell may have gaps between its marks, so its centre is a mean and needn't be a level. Weight in a distant band can pull a mark far out, and the centre too.", "The shares of the highest filled and the lowest empty state are means over any states that are degenerate with them. Those within 0.3 eV can differ, since a flatter band nearby can outweigh that state.", "The rest of the states lies in shells that aren't named, such as most elements' outer s, or in no orbital, as between the atoms. Most metals' empty p shells aren't projected on, so their neighbours' counts and shares take in part of that weight.", "These states are calculated without spin–orbit coupling, which would split Te 5p, and could mix or swap the make-up of the band edges.", "The remaining notes are on the crystal's structure and ground state.", "The ground state's two gaps alone don't show whether spin–orbit coupling has inverted the bands.", "r²SCAN+rVV10 puts Cu's and Ag's filled d levels too high, so such a compound's gap is typically 0.6 to 1.1 eV too narrow, and can close.", "With spin–orbit coupling a gap in r²SCAN+rVV10 is usually too narrow, unless the bands are inverted, so it needn't be nearer the real one than the gap without."], "values": {"filled_shells": {"Ag 4d": {"electrons_per_atom": 9.9, "centre_eV": -4.07, "lower_mark_eV": -4.8, "upper_mark_eV": -2.4}, "Zn 3d": {"electrons_per_atom": 10.0, "centre_eV": -7.28, "lower_mark_eV": -7.4, "upper_mark_eV": -7.2}, "Ge 4s": {"electrons_per_atom": 1.4, "centre_eV": -9.7, "lower_mark_eV": -12.8, "upper_mark_eV": -6.1}, "Ge 4p": {"electrons_per_atom": 2.4, "centre_eV": null, "lower_mark_eV": null, "upper_mark_eV": -2.2}, "Te 5s": {"electrons_per_atom": 1.8, "centre_eV": -11.47, "lower_mark_eV": -12.7, "upper_mark_eV": -7.0}, "Te 5p": {"electrons_per_atom": 4.6, "centre_eV": -2.86, "lower_mark_eV": -5.5, "upper_mark_eV": -0.8}}, "shares_within_0.3_eV_of_the_valence_band_top_percent": {"Te 5p": 80, "Ag 4d": 14, "Ge 4p": 1, "Zn 3d": 1, "the rest": 3}, "shares_within_0.3_eV_of_the_conduction_band_bottom_percent": {"Te 5p": 58, "Ge 4s": 24, "Te 5s": 4, "Ag 4d": 3, "Ge 4p": 1, "the rest": 10}, "shares_of_the_highest_filled_state_percent": {"Te 5p": 82, "Ag 4d": 15, "Zn 3d": 1, "the rest": 2}, "shares_of_the_lowest_empty_state_percent": {"Te 5p": 33, "Ge 4s": 21, "Te 5s": 19, "Ag 4d": 2, "the rest": 26}}, "structure": {"cell": {"a": 6.32, "c": 12.007}, "sites": [["Ag", "2a", 0, 0, 0], ["Ag", "2c", 0, 0.5, 0.25], ["Zn", "2b", 0, 0, 0.5], ["Ge", "2d", 0, 0.5, 0.75], ["Te", "8g", 0.2305, 0.2535, 0.6242]], "relaxed_in": "r²SCAN+rVV10", "starting_structure": "a calculated one, made by putting other elements into a structure from the Materials Project or the Crystallography Open Database and relaxing it with the learned potential PET-OMat"}, "ground_state": {"method": "r²SCAN+rVV10", "program": "our DFT code", "energy_above_hull_meV_per_atom": 0, "magnetic_order": "none"}, "notes_on_the_results": {"notes": ["Part of Ge 4p lies far down, among the s bands, which pull its lower mark down to −11.6 eV, and can pull its centre too, which comes out at −4.97 eV, so neither is given as a value."]}, "run_times": {"this_property": ["Our DFT code, r²SCAN+rVV10 single point with density of states (8 atoms, 6×6×6 k-mesh, 10×10×10 k-mesh for the density of states): 31 s on 16 vCPUs (AMD EPYC)."]}}